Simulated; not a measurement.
{"formula": "Fe2InO4", "space_group": "C2/m", "property": "Bader charges", "method": {"name": "r²SCAN+U (U = 2.5 eV on Fe), with Bader's analysis of the density", "program": "our DFT code", "known_error": "In our tests on over 100 crystals, our DFT code's and VASP's mean charges of an element differed by 0.01 e in the median, and by about 0.3 e at most, in perchlorates, where our DFT code's match a calculation with all the electrons."}, "notes": ["A Bader charge is not an oxidation state: in a salt it's usually smaller, and in an alloy it also counts how the atoms share the space.", "Our own script averages the atoms' charges, and gives any maximum of the density on a bond between two like atoms of a non-metal or metalloid to those atoms.", "Electrons between the atoms, as in an electride, count as an atom's unless the density has a maximum there.", "The remaining notes are on the crystal's structure and ground state.", "r²SCAN+U can choose the wrong magnetic order, or give one to a crystal that really has none.", "With a U, an order of the d orbitals can distort a crystal far more than it really does."], "caution": "The crystal's structure or ground state is in some doubt; see the notes after the results.", "values": {"mean_charges_e": {"Fe": 1.67, "In": 1.95, "O": -1.32}, "mean_basin_volumes_Å3": {"Fe": 9.6, "In": 12.0, "O": 13.3}}, "structure": {"cell": {"a": 5.824, "b": 3.383, "c": 8.745, "beta": 101.99}, "sites": [["Fe", "4i", 0.2153, 0, 0.6455], ["In", "2a", 0, 0, 0], ["O", "4i", 0.1306, 0, 0.3872], ["O", "4i", 0.2961, 0, 0.8783]], "relaxed_in": "r²SCAN+U (U = 2.5 eV on Fe)", "starting_structure": "a calculated one from the Materials Project"}, "ground_state": {"method": "r²SCAN+U", "program": "our DFT code", "energy_above_hull_meV_per_atom": 49, "magnetic_order": "antiferromagnetic"}, "notes_on_the_results": {"notes": ["The remaining notes are on the crystal's structure and ground state.", "The crystal's relaxation began in space group R-3m with 7 atoms in the primitive cell, and didn't keep that symmetry.", "The lowest calculated mixture of competing phases rests on the fitted energy of Fe, with which that metal's compounds are usually off by 0.1 eV for each of its atoms, and seldom by over 0.3. Alloys and other metal-rich compounds of Fe are left out in r²SCAN+U, and one of them might lower the mixture.", "The crystal comes out as a metal with its U, which suits insulators: a U favours moments, and an order of charges or orbitals that would open a gap can be missed."]}, "run_times": {"this_property": ["Our DFT code, r²SCAN+U single point with Bader charges (14 atoms, 576 k-points, spin-polarised): 82 s on 16 vCPUs (AMD EPYC)."]}}